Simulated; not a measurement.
{"formula": "Zn2GeTe4", "space_group": "I-42m", "property": "Seebeck coefficient against doping and temperature", "of": {"carriers": "holes"}, "method": {"name": "Boltzmann equation at a constant relaxation time, on r²SCAN's bands with spin–orbit coupling and without rVV10", "program": "The DFT code and BoltzTraP2 26.3.1", "known_error": "In our tests on 18 doped crystals with gaps under 1 eV in r²SCAN, it missed 76 measured coefficients by 24 μV/K in the median, and nine in ten by under 100."}, "notes": ["BoltzTraP2 interpolated the bands from 173 k-points that symmetry leaves distinct, and misses further points near the edges by about 1 meV.", "Each mass is that of one parabolic band with as many holes and the same conductivity or Seebeck coefficient. Those are of the holes alone, and count the undoped crystal's own among them.", "The values without an axis are for grains of all orientations side by side.", "While one sign of carrier conducts, the coefficient depends on how the relaxation time changes with energy, and not on its length. The second set of values has scattering in proportion to the density of states, which in doped crystals missed measurements by more, nearly always falling short, and sometimes had the wrong sign.", "The highest power factor is sought among the dopings of 10¹⁷ to 10²¹ per cm³ that give the coefficient the carriers' own sign, and leave the Fermi level within 0.5 eV of the gap.", "Doping only moves the Fermi level in the static crystal's bands, which is crude at 10²¹ per cm³. Phonon drag and polarons are left out, and whether the crystal can be so doped or so heated isn't calculated.", "The remaining notes are on the crystal's structure and ground state.", "Without spin–orbit coupling, a narrow gap in r²SCAN+rVV10 of a compound of Sb, Te, Hg or Tl can be too wide as well as too narrow.", "With spin–orbit coupling a gap in r²SCAN+rVV10 is usually too narrow, so it needn't be nearer the real one than the gap without."], "caution": "Some of these results are doubtful; see the notes after them.", "values": {"net_doping_per_cm3": [1e+18, 1e+19, 1e+20, 1e+21], "seebeck_coefficient_microvolt_per_K": {"300 K": [482, 288, 119, 34], "600 K": [462, 382, 197, 68], "900 K": [81, 341, 250, 98]}, "seebeck_coefficient_with_scattering_by_density_of_states_microvolt_per_K": {"300 K": [406, 221, 76, 9], "600 K": [303, 314, 138, 20], "900 K": [-69, 216, 181, 35]}, "seebeck_coefficient_by_axis_microvolt_per_K": {"a": {"300 K": [486, 292, 119, 33], "600 K": [455, 382, 196, 65], "900 K": [53, 330, 247, 92]}, "c": {"300 K": [473, 282, 120, 37], "600 K": [479, 383, 200, 74], "900 K": [146, 364, 256, 108]}}, "conductivity_over_relaxation_time_1e18_per_ohm_m_s": {"300 K": [0.049, 0.49, 4.8, 39], "600 K": [0.056, 0.47, 4.6, 37], "900 K": [0.31, 0.53, 4.3, 35]}, "conductivity_over_relaxation_time_by_axis_1e18_per_ohm_m_s": {"a": {"300 K": [0.048, 0.49, 4.9, 39], "600 K": [0.057, 0.47, 4.6, 37], "900 K": [0.32, 0.54, 4.3, 34]}, "c": {"300 K": [0.049, 0.48, 4.7, 39], "600 K": [0.054, 0.46, 4.5, 38], "900 K": [0.28, 0.52, 4.2, 37]}}, "undoped_seebeck_coefficient_microvolt_per_K": {"300 K": -18, "600 K": 15, "900 K": 20}, "undoped_seebeck_coefficient_with_scattering_by_density_of_states_microvolt_per_K": {"300 K": -369, "600 K": -197, "900 K": -112}, "undoped_seebeck_coefficient_by_axis_microvolt_per_K": {"a": {"300 K": -57, "600 K": -10, "900 K": -8}, "c": {"300 K": 70, "600 K": 72, "900 K": 88}}, "undoped_conductivity_over_relaxation_time_1e18_per_ohm_m_s": {"300 K": 8.3e-05, "600 K": 0.031, "900 K": 0.3}, "undoped_conductivity_over_relaxation_time_by_axis_1e18_per_ohm_m_s": {"a": {"300 K": 8.6e-05, "600 K": 0.033, "900 K": 0.32}, "c": {"300 K": 7.7e-05, "600 K": 0.028, "900 K": 0.27}}, "undoped_carriers_of_each_sign_per_cm3": {"300 K": 800000000000000.0, "600 K": 3.2e+17, "900 K": 3.5e+18}, "fermi_level_below_the_valence_band_top_eV": {"300 K": [-0.07, -0.01, 0.08, 0.33], "600 K": [-0.2, -0.09, 0.05, 0.32], "900 K": [-0.26, -0.18, 0.0, 0.29]}, "conductivity_mass_in_electron_masses": {"300 K": [0.58, 0.58, 0.58, 0.73], "600 K": [0.6, 0.6, 0.61, 0.75], "900 K": [0.65, 0.65, 0.66, 0.8]}, "seebeck_mass_in_electron_masses": {"300 K": [0.91, 0.93, 0.96, 1.2], "600 K": [0.98, 0.98, 1.0, 1.2], "900 K": [1.0, 1.0, 1.1, 1.2]}, "highest_power_factor_over_relaxation_time_1e10_W_per_m_K2_s": {"300 K": 6.9, "600 K": 20, "900 K": 36}, "doping_at_that_power_factor_per_cm3": {"300 K": 9e+19, "600 K": 3e+20, "900 K": 5e+20}, "seebeck_coefficient_at_that_power_factor_microvolt_per_K": {"300 K": 128, "600 K": 123, "900 K": 136}, "gap_of_these_bands_eV": 0.5}, "structure": {"cell": {"a": 6.056, "c": 11.534}, "sites": [["Zn", "4d", 0, 0.5, 0.25], ["Ge", "2a", 0, 0, 0], ["Te", "8i", 0.2398, 0.2398, 0.3828]], "relaxed_in": "r²SCAN+rVV10", "starting_structure": "a calculated one, made by putting other elements into a structure from the Materials Project or the Crystallography Open Database and relaxing it with the learned potential PET-OMat"}, "ground_state": {"method": "r²SCAN+rVV10", "program": "dft", "energy_above_hull_meV_per_atom": 17, "magnetic_order": "none"}, "notes_on_the_results": {"notes": ["The undoped crystal's own electrons and holes change the coefficient by 10 μV/K or more up to 10¹⁸ per cm³ at 600 K and up to 10¹⁹ at 900 K, and the second set's often at heavier doping and lower temperature too. Those values hang on the gap, and on giving electrons and holes the same relaxation time. r²SCAN usually makes a gap too narrow. HSE06 gives these bands a gap of 0.88 eV.", "The bands have a gap of 0.50 eV, against a gap of 0.73 eV without spin–orbit coupling.", "Within 0.3 eV of their top, the valence bands have maxima at Γ (one valley) and at Γ (one valley, 0.03 eV lower).", "The undoped values hang on the gap, and the coefficient above all on the assumption that electrons and holes have the same relaxation time. At 600 and 900 K the two sets disagree even in its sign, so the bands alone don't settle it. At 300 K they hold only for a perfect crystal, since a real one's defects can outnumber so few carriers."]}, "run_times": {"this_property": ["r²SCAN single point, 2 runs (7 atoms): 7 s (200 k-points) and 8 s (75 k-points) on 4 vCPUs (AMD EPYC).", "r²SCAN single point with band energies, 2 runs (7 atoms, 5×5×5 k-mesh): 10 s (bands at 10 k-points) and 19 s (bands at 70 k-points) on 4 vCPUs (Intel Xeon 6975P-C).", "r²SCAN+SOC single point with band energies, 4 runs (7 atoms, 5×5×5 k-mesh): from 8 s (bands at 7 k-points) to 31 s (bands at 100 k-points) on 16 vCPUs (AMD EPYC), summing to 74 s.", "BoltzTraP2, band interpolation and Boltzmann transport (7 atoms, 8 bands, 173 irreducible k-points): 8 s on 4 vCPUs (Intel Xeon).", "BoltzTraP2, band interpolation and search for valleys (7 atoms, 8 bands, 173 irreducible k-points): 8 s on 4 vCPUs (Intel Xeon).", "Together these used 24 vCPU-minutes."]}}